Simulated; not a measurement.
{"formula": "Mg5Rh2Zn5", "space_group": "C2/m", "property": "relaxed structure and formation energy", "method": {"name": "r²SCAN", "program": "dft", "known_error": "On alloys and other crystals with few anions or none in our tests, it missed measured formation enthalpies by 0.05 eV per atom and volumes by 1.5% on average. Its competing phases and elements may have used any of our builds. Put on one zero, their energies agreed within 0.13 meV per atom in nine of ten, but about one magnetic run in fifty ended in another state."}, "notes": ["A learned potential took the relaxation's first steps, and DFT finished it. No distortion of lower symmetry was looked for, except any that an order of spins or orbitals brings, so the crystal may be unstable against one.", "The hull is built from a list of measured and predicted phases of these elements, in the same method. Most of those were relaxed by a learned potential and then loosely by DFT, which in a few left the potential's cell as it was.", "In our tests the cohesive energies of 22 transition metals missed by 0.4 eV per atom on average, and a compound carries its elements' errors in proportion.", "The states at the Fermi level are averaged over about 0.1 eV.", "A label such as Mg1 counts that element's sites, in the structure's order.", "The formation energy is relative to hcp Mg, fcc Rh and hcp Zn.", "Our list of phases has no other structure of this formula, so none was compared."], "structure": {"cell": {"a": 7.59, "b": 4.434, "c": 12.208, "beta": 103.31}, "sites": [["Mg", "2a", 0, 0, 0], ["Mg", "4i", 0.1918, 0, 0.5952], ["Mg", "4i", 0.2696, 0, 0.8311], ["Rh", "4i", 0.4403, 0, 0.2892], ["Zn", "2d", 0, 0.5, 0.5], ["Zn", "4i", 0.1063, 0, 0.2934], ["Zn", "4i", 0.3608, 0, 0.0694]], "relaxed_in": "r²SCAN", "before_relaxation": {"source": "a calculated one from the Alexandria database", "space_group": "C2/m", "cell": {"a": 7.675, "b": 4.469, "c": 12.381, "beta": 103.69}, "sites": [["Mg", "2a", 0, 0, 0], ["Mg", "4i", 0.1917, 0, 0.5963], ["Mg", "4i", 0.2695, 0, 0.8316], ["Rh", "4i", 0.4414, 0, 0.289], ["Zn", "2d", 0, 0.5, 0.5], ["Zn", "4i", 0.1064, 0, 0.2904], ["Zn", "4i", 0.3605, 0, 0.07]]}}, "values": {"formation_energy_eV_per_atom": -0.265, "energy_above_hull_meV_per_atom": 111, "cohesive_energy_eV_per_atom": 2.5, "band_gap_eV": 0.0, "states_at_fermi_level_per_eV_per_atom": 0.4, "unenhanced_sommerfeld_coefficient_mJ_per_K2_per_mol_of_atoms": 0.94, "density_g_per_cm3": 5.43, "volume_Å3_per_atom": 16.66, "magnetic_order": "none", "dimensions_of_bonding": 3, "is_polar": false, "nearest_neighbours_Å": {"Rh–Zn": 2.51, "Mg–Zn": 2.67}, "neighbours": {"Mg1": "6 Zn (2 at 2.67 and 4 at 2.68 Å) and 6 Mg (2 at 3.22 and 4 at 3.25 Å)", "Mg2": "6 Zn at 2.76 to 2.90 Å, 2 Mg at 2.80 and 3.28 Å and 3 Rh (1 at 2.82 and 2 at 2.93 Å)", "Mg3": "7 Zn at 2.79 to 2.96 Å, 4 Mg (1 at 2.80, 1 at 3.22 and 2 at 3.25 Å) and 3 Rh (1 at 2.91 and 2 at 2.92 Å)", "Rh": "5 Zn at 2.51 to 2.61 Å and 6 Mg at 2.82 to 2.93 Å", "Zn1": "2 Rh at 2.51 Å and 6 Mg (4 at 2.76 and 2 at 2.84 Å)", "Zn2": "3 Rh (2 at 2.54 and 1 at 2.55 Å) and 6 Mg at 2.86 to 2.96 Å", "Zn3": "1 Rh at 2.61 Å, 7 Mg at 2.67 to 2.83 Å and 3 Zn (1 at 3.00 and 2 at 3.05 Å)"}, "lowest_mixture_of_other_formulas": [{"formula": "Mg2RhZn3", "space_group": "R-3m", "share_of_atoms": 0.808, "formation_energy_eV_per_atom": -0.399, "structure_is_from": "Alexandria"}, {"formula": "Mg44Rh7", "space_group": "F-43m", "share_of_atoms": 0.142, "formation_energy_eV_per_atom": -0.228, "structure_is_from": "the Materials Project"}, {"formula": "Mg2RhZn", "space_group": "Cmcm", "share_of_atoms": 0.05, "formation_energy_eV_per_atom": -0.423, "structure_is_from": "OQMD"}], "energy_above_that_mixture_meV_per_atom": 111}, "notes_on_the_results": {"notes": ["No lower state came from starting with parallel or opposed spins."]}, "run_times": {"relaxation_and_ground_state": ["The learned potential PET-MAD, first guess at the structure, which DFT may not use (12 atoms): 14 s on 4 vCPUs (AMD EPYC).", "r²SCAN single point, 4 runs (12 atoms): from 17 s (200 k-points, light settings) to 25 s (50 k-points, spin-polarised) on 4 vCPUs (Intel Xeon), summing to 90 s.", "r²SCAN single point, 9 runs: from 6 s (12 atoms, 160 k-points, spin-polarised, light settings) to 32 s (24 atoms, 100 k-points, spin-polarised, light settings) on 16 vCPUs, summing to 2.6 min.", "r²SCAN relaxation (12 atoms, 200 k-points, 5 steps): 7 s on 16 vCPUs (AMD EPYC).", "r²SCAN single point with band energies (12 atoms, 243 k-points, bands at 338 k-points): 11 s on 16 vCPUs (AMD EPYC).", "Together these used 53 vCPU-minutes."]}}